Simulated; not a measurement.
{"formula": "NaCu2NbS4", "space_group": "Ama2", "property": "band gap under pressure", "method": {"name": "r²SCAN, from cells of slightly less and more volume with the shape and atoms relaxed, at 0 K", "program": "dft", "known_error": "In our tests of r²SCAN on nine mostly stiff crystals without moments, the gap's dE/d ln V was on average 1.0 eV from the measured one and its dE/dP 7 meV per GPa, though a soft crystal's error per GPa can be many times that."}, "notes": ["The remaining notes are on the crystal's structure and ground state.", "r²SCAN puts Cu's and Ag's filled d levels too high, so such a compound's gap is typically 0.6 to 1.1 eV too narrow, and can close."], "caution": "Some of these results are doubtful; see the notes after them.", "values": {"gap_slope_with_pressure_meV_per_GPa": -80.8, "gap_slope_with_log_volume_eV": 0.88, "least_direct_gap_slope_with_log_volume_eV": 0.67, "hydrostatic_bulk_modulus_GPa": 10.9}, "structure": {"cell": {"a": 7.528, "b": 18.346, "c": 5.541}, "sites": [["Na", "4b", 0.25, 0.1707, 0], ["Cu", "4a", 0, 0, 0.0819], ["Cu", "4b", 0.25, 0.3971, 0.0678], ["Nb", "4b", 0.25, 0.3895, 0.5658], ["S", "4b", 0.25, 0.2934, 0.3071], ["S", "4b", 0.25, 0.4958, 0.3329], ["S", "8c", 0.0046, 0.3961, 0.8148]], "relaxed_in": "r²SCAN", "starting_structure": "a measured one from the Crystallography Open Database"}, "ground_state": {"method": "r²SCAN", "program": "dft", "energy_above_hull_meV_per_atom": 24, "band_gap_eV": 1.92, "magnetic_order": "none"}, "notes_on_the_results": {"notes": ["With 2% less and more volume (steps of 0.02 in ln V), and the shape and atoms relaxed, the pressure changes by +0.24 and −0.19 GPa, which is a bulk modulus of 10.9 GPa. Each 1% of volume changes a by 0.23%, b by 0.62% and c by 0.15%.", "The r²SCAN gap changes by −18 meV when squeezed and by +18 meV when stretched, so dE/d ln V is 0.88 eV and dE/dP is −80.8 meV per GPa.", "The least direct gap changes by −14 meV when squeezed and by +13 meV when stretched, so its dE/d ln V is 0.67 eV and its dE/dP is −61.4 meV per GPa.", "Its elastic constants didn't settle whether the structure is mechanically stable, and these results are for it with its symmetry kept.", "A slope of under 1 eV in the volume is within the method's error, so even its sign is unsure.", "The remaining notes are on the crystal's structure and ground state.", "The crystal's relaxation moved far from the starting structure."]}, "run_times": {"this_property": ["r²SCAN relaxation in a fixed cell, 8 runs (16 atoms, 135 k-points): from 18 s (4 steps) to 36 s (5 steps) on 16 vCPUs (AMD EPYC), summing to 3.7 min.", "r²SCAN single point with band energies, 3 runs (16 atoms, 24 k-points, bands at 20 k-points): 21 to 23 s each on 4 vCPUs (AMD EPYC), summing to 66 s.", "Together these used 63 vCPU-minutes."]}}